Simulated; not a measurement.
{"formula": "Ca4SbPO", "space_group": "I4mm", "property": "spin–orbit splittings at the band edges", "method": {"name": "r²SCAN with spin–orbit coupling", "program": "dft", "known_error": "In our tests on 11 semiconductors with no atom heavier than tellurium, r²SCAN's split-off energies were typically 5% under the measured ones (in Carrier and Wei, arXiv:cond-mat/0403409), while its gaps are usually too narrow, and its spin splittings have had only one test against measurement (Sakano et al., arXiv:1205.3005)."}, "notes": ["The bands, and so the gap, were made self-consistent with spin–orbit coupling, with no atom moved.", "Coordinates of k are in the reciprocal axes of the conventional cell.", "The remaining notes are on the crystal's structure and ground state.", "The gap in r²SCAN is typically 20 to 30% too narrow, by our tests.", "With spin–orbit coupling a gap in r²SCAN is usually too narrow, so it needn't be nearer the real one than the gap without."], "structure": {"cell": {"a": 4.565, "c": 16.026}, "sites": [["Ca", "2a", 0, 0, 0], ["Ca", "2a", 0, 0, 0.3506], ["Ca", "4b", 0, 0.5, 0.1572], ["Sb", "2a", 0, 0, 0.8033], ["P", "2a", 0, 0, 0.5309], ["O", "2a", 0, 0, 0.1444]], "relaxed_in": "r²SCAN", "starting_structure": "a calculated one from the Open Quantum Materials Database"}, "values": {"r²SCAN_gap_without_the_coupling_eV": 1.52, "r²SCAN_gap_with_the_coupling_eV": 1.4, "valence_top_at": "Γ", "conduction_bottom_at": "zone-boundary point k = (0, 0, 1)", "valence_split_off_energy_eV": 0.32, "valence_spin_splitting_meV": 0, "valence_spin_splitting_coefficient_α_eV_Å": "under 0.05", "conduction_spin_splitting_meV": 0, "conduction_spin_splitting_coefficient_α_eV_Å": "under 0.05"}, "ground_state": {"method": "r²SCAN", "program": "dft", "energy_above_hull_meV_per_atom": 5, "magnetic_order": "none"}, "notes_on_the_results": {"notes": ["Without the coupling, the valence edge at Γ has three levels within 276 meV. With it, the second pair of levels there lies 164 meV lower than the first, and the third 484 meV lower. That fits one threefold level which the crystal field has split, with a split-off energy of 320 meV, though the levels' orbitals weren't examined.", "Without the coupling, the conduction edge isn't a threefold level that lies clear of the other bands, so it gets no split-off energy.", "Spins at the valence edge: the band's two branches lie within 1 meV of each other. Near Γ they have no splitting that is linear in k, or one with a coefficient under 0.05 eV Å.", "Spins at the conduction edge: the band's two branches lie within 1 meV of each other. Near the zone-boundary point k = (0, 0, 1) they have no splitting that is linear in k, or one with a coefficient under 0.05 eV Å."]}, "run_times": {"this_property": ["r²SCAN+SOC single point with band energies (7 atoms, 75 k-points, with a search for the band edges over many further k-points): 18 s on 16 vCPUs (AMD EPYC)."]}}